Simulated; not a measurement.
{"series": "Capture at the levels of Bi_Al in rhombohedral LaAlO₃", "what_changes": "the charge", "about": "These values are gathered from the members' own records, and the series may have further members that aren't given here. A pair of members is compared in the methods that have both. The methods disagree on it if two put it in opposite orders, each by more than any stated margin, and it's otherwise too close to tell if one is within that margin. Signs are counted likewise. A percentage is null where the mean size is within the margin. Agreement between methods doesn't show that they're right.", "quantities": [{"quantity": "the level above the valence band, in eV", "methods_and_checks": ["DFT, in supercells of 120 to 224 sites, with the screened hybrid HSE06, r²SCAN with 1/ε∞ of exact exchange (DD-r²SCAN), the middle-range hybrid HISS and plain r²SCAN. Each has its own band edges and its own curves, along the line between the two charges' minima. A small v is a vacancy. HSE06's levels passed their lab check, missing 55 measured ones, mostly in Si, Ge and GaN, by 0.13 eV on average (10% of the gap), while HISS's and r²SCAN's failed it. HSE06's differences within a host missed by 0.14 eV, nearly their own mean size, its only three in oxides were about 0.4 eV too shallow, and no gate oxide or silicon nitride was checked."], "members": [{"member": "(+2/+1)", "note": "+1 is never the stable charge.", "HSE06": 3.05, "DD-r²SCAN": 3.59, "HISS": 3.76, "r²SCAN": 2.28}, {"member": "(+1/0)", "note": "+1 is never the stable charge.", "HSE06": 2.82, "DD-r²SCAN": 3.37, "HISS": 3.43, "r²SCAN": 2.16}], "agreement": {"margin": 0.03, "all methods": {"on_each_member's_sign": {"disagree": 0}, "on_each_pair's_order": {"disagree": 0}}, "DD-r²SCAN against HSE06": {"on_each_member's_sign": {"disagree": 0}, "on_each_pair's_order": {"disagree": 0}, "mean_difference": 0.545, "mean_absolute_difference_as_percent_of_the_mean_size": 18.6, "mean_absolute_difference_in_changes_between_members_as_percent_of_their_mean_size": 4.3}, "HISS against HSE06": {"on_each_member's_sign": {"disagree": 0}, "on_each_pair's_order": {"disagree": 0}, "mean_difference": 0.66, "mean_absolute_difference_as_percent_of_the_mean_size": 22.5, "mean_absolute_difference_in_changes_between_members_as_percent_of_their_mean_size": 43.5}, "r²SCAN against HSE06": {"on_each_member's_sign": {"disagree": 0}, "on_each_pair's_order": {"disagree": 0}, "mean_difference": -0.715, "mean_absolute_difference_as_percent_of_the_mean_size": 24.4, "mean_absolute_difference_in_changes_between_members_as_percent_of_their_mean_size": 47.8}}}, {"quantity": "the mean of the two charges' relaxation energies, in eV", "methods_and_checks": ["DFT, in supercells of 120 to 224 sites, with the screened hybrid HSE06, r²SCAN with 1/ε∞ of exact exchange (DD-r²SCAN), the middle-range hybrid HISS and plain r²SCAN. Each has its own band edges and its own curves, along the line between the two charges' minima. A small v is a vacancy. These missed their lab check: 20 in HSE06, mostly in GaN, were too large by 0.17 eV on average (53% of their mean), as an offset and not a factor, though changes within a host were good to 28%."], "members": [{"member": "(+2/+1)", "note": "+1 is never the stable charge.", "HSE06": 1.35, "DD-r²SCAN": 1.43, "HISS": 1.51, "r²SCAN": 1.25}, {"member": "(+1/0)", "note": "+1 is never the stable charge.", "DD-r²SCAN": 1.27, "HISS": 1.35, "r²SCAN": 1.12}]}, {"quantity": "the classical barrier to capturing an electron, in eV, where the level is in the gap and the curves give one under 2.5", "methods_and_checks": ["DFT, in supercells of 120 to 224 sites, with the screened hybrid HSE06, r²SCAN with 1/ε∞ of exact exchange (DD-r²SCAN), the middle-range hybrid HISS and plain r²SCAN. Each has its own band edges and its own curves, along the line between the two charges' minima. A small v is a vacancy. These missed their lab check: half of 16 in HSE06 were 0.12 to 2.3 eV where the measured activation energy is under 0.09, so a high one doesn't show that the real capture is slow."], "members": [{"member": "(+2/+1)", "note": "+1 is never the stable charge. r²SCAN's rests on an extended curve."}, {"member": "(+1/0)", "note": "+1 is never the stable charge."}]}, {"quantity": "the classical barrier to capturing a hole, in eV, where the level is in the gap and the curves give one under 2.5", "methods_and_checks": ["DFT, in supercells of 120 to 224 sites, with the screened hybrid HSE06, r²SCAN with 1/ε∞ of exact exchange (DD-r²SCAN), the middle-range hybrid HISS and plain r²SCAN. Each has its own band edges and its own curves, along the line between the two charges' minima. A small v is a vacancy. These missed their lab check: half of 16 in HSE06 were 0.12 to 2.3 eV where the measured activation energy is under 0.09, so a high one doesn't show that the real capture is slow."], "members": [{"member": "(+2/+1)", "note": "+1 is never the stable charge."}, {"member": "(+1/0)", "note": "+1 is never the stable charge."}]}]}